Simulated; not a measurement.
{"material": "amorphous Ti₀.₈La₀.₂O₁.₉ on monolayer MoS₂", "family": "amorphous insulators on monolayer channels", "design": {"channel": "MoS2", "host": "Ti", "guest": "La", "share": 0.2, "nitrogen": 0}, "what": "one cell of amorphous Ti₀.₈La₀.₂O₁.₉", "formula": "La8Ti32O76", "method": "Quenched from the melt with the learned potential PET-MAD, which also gave the vibrations, and relaxed with its cell in r²SCAN (our DFT code). The gap with vibrations is from one snapshot, so its difference from the gap at rest is noisy. A gap is at Γ. It passes over one filled level for every 20 anions, and up to as many empty ones that are spread over fewer than ten atoms. The number of empty levels that are passed over is 0 in r²SCAN, 0 in HSE06, and in dielectric-dependent PBE0 0 at rest and 1 in the snapshot. So those four gaps may not all end on the same level. With no empty level passed over in each, and the same filled ones, the gaps would be 3.45, 4.67, 5.03 and 4.82 eV. Our DFT code is version 0.2.0, and VASP is version 6.6.1, in our patched build r10. PET-MAD gives forces in two ways, as the gradient of its energy and by a quicker direct prediction, which needn't agree with it. This cell was quenched with the gradient, and the glasses in the method's own check against measurements with the direct forces. The optical permittivity is from r²SCAN in VASP.", "check_against_measurements": {"summary": "This method failed its check, against 20 barriers for holes by photoemission on MoS₂ and WS₂ of one or more layers. A change of insulator was 1.31 eV off (root mean square), where 0.5 was allowed and predicting no change gives 1.28. The values were 1.0 eV off, and the worst, one each of TiO₂ and ZnO, 2.5 eV. Three changes of channel on silica were 0.95 eV off, against 0.57. Six conduction edges by internal photoemission were from 0.4 eV too low to 1.4 eV too high. These figures are from before hydrogen was tethered to the anions in the melt. The channel's gap, which the barrier for electrons subtracts, is unchecked, as are the density, the permittivity and the bonds.", "properties": {}}, "caveats": ["By our own rule, a cell is partly crystallised if its cations' strongest Bragg peak is over half a perfect crystal's. Glassy ones have 0.15 to 0.4 of it, and some lie between.", "The hybrid's gaps of these glasses can miss those of real films by about 2 eV either way. Silica's is 9.9 eV against a measured 8.9 (Afanas'ev and Stesmans, 2000)."], "quench_ps": 14.1, "partly_crystallised": false, "density_g_cm3": 4.171, "optical_permittivity_zz": 4.784, "gap_ev": {"r2scan": 3.452, "hse06": 4.667, "dielectric_dependent_pbe0": 5.033, "dielectric_dependent_pbe0_with_vibrations": 4.943}, "cations": {"La": {"anions_around": 8.5, "median_bond_angstrom": 2.532}, "Ti": {"anions_around": 5.375, "median_bond_angstrom": 1.925}}, "largest_force_left_ev_angstrom": 0.049, "structure_from_learned_potential": {"lattice_angstrom": [[11.626, 0.0, 0.0], [0.0, 11.626, 0.0], [0.0, 0.0, 11.626]], "sites_fractional": [["La", 0.6776, 0.5908, 0.6197], ["O", 0.2354, 0.778, 0.0624], ["O", 0.4705, 0.8092, 0.0332], ["O", 0.6789, 0.0618, 0.7445], ["O", 0.8524, 0.829, 0.8147], ["O", 0.457, 0.1372, 0.6658], ["Ti", 0.9013, 0.8058, 0.6293], ["La", 0.8259, 0.6401, 0.9309], ["O", 0.0418, 0.864, 0.6812], ["Ti", 0.1083, 0.6714, 0.9955], ["O", 0.6636, 0.7045, 0.8102], ["O", 0.711, 0.2665, 0.8459], ["Ti", 0.33, 0.3155, 0.9107], ["Ti", 0.8889, 0.8561, 0.1614], ["O", 0.4654, 0.2894, 0.8169], ["O", 0.1967, 0.265, 0.3172], ["O", 0.8071, 0.9564, 0.269], ["Ti", 0.4014, 0.5569, 0.7827], ["O", 0.1243, 0.7126, 0.8517], ["O", 0.548, 0.8989, 0.7156], ["Ti", 0.0498, 0.8172, 0.383], ["La", 0.3291, 0.3523, 0.1876], ["O", 0.6797, 0.3259, 0.343], ["O", 0.5585, 0.7306, 0.5417], ["La", 0.5752, 0.145, 0.9373], ["Ti", 0.2513, 0.6829, 0.1964], ["O", 0.0083, 0.5416, 0.973], ["O", 0.1356, 0.0838, 0.6959], ["O", 0.9124, 0.0383, 0.6837], ["O", 0.4248, 0.9982, 0.881], ["O", 0.1529, 0.9036, 0.4848], ["O", 0.3288, 0.3344, 0.6083], ["O", 0.983, 0.7611, 0.0354], ["O", 0.3533, 0.9367, 0.3214], ["Ti", 0.452, 0.8103, 0.6257], ["Ti", 0.6105, 0.8697, 0.0679], ["O", 0.3863, 0.3555, 0.3908], ["O", 0.9554, 0.2494, 0.7717], ["O", 0.4136, 0.1728, 0.2491], ["Ti", 0.9273, 0.0538, 0.3219], ["Ti", 0.0602, 0.4108, 0.0506], ["O", 0.6994, 0.2716, 0.0798], ["Ti", 0.7204, 0.2267, 0.482], ["O", 0.0651, 0.1205, 0.9414], ["O", 0.9544, 0.5149, 0.4034], ["O", 0.3664, 0.4778, 0.9114], ["Ti", 0.1748, 0.4209, 0.6425], ["La", 0.1927, 0.7293, 0.646], ["O", 0.1549, 0.7301, 0.3089], ["O", 0.2717, 0.167, 0.8477], ["La", 0.6903, 0.8718, 0.4242], ["Ti", 0.8195, 0.1363, 0.7589], ["Ti", 0.9416, 0.1353, 0.0354], ["Ti", 0.3175, 0.9522, 0.4716], ["O", 0.8152, 0.4605, 0.8228], ["Ti", 0.5379, 0.396, 0.3904], ["O", 0.9208, 0.7394, 0.2771], ["O", 0.3503, 0.7603, 0.4942], ["Ti", 0.4698, 0.3142, 0.6632], ["Ti", 0.8722, 0.3758, 0.7036], ["Ti", 0.4667, 0.6855, 0.3947], ["O", 0.7659, 0.671, 0.4457], ["Ti", 0.0363, 0.0108, 0.5713], ["O", 0.959, 0.1527, 0.2047], ["O", 0.509, 0.4791, 0.6974], ["O", 0.9319, 0.3087, 0.0113], ["O", 0.1359, 0.3174, 0.5233], ["O", 0.8394, 0.1784, 0.3959], ["O", 0.7242, 0.4788, 0.0304], ["O", 0.8845, 0.652, 0.6725], ["O", 0.0243, 0.9305, 0.2739], ["O", 0.8249, 0.4574, 0.5736], ["O", 0.9325, 0.9746, 0.0659], ["O", 0.1876, 0.5691, 0.1123], ["O", 0.6581, 0.0852, 0.5013], ["O", 0.1313, 0.5526, 0.552], ["Ti", 0.339, 0.8938, 0.9896], ["O", 0.3724, 0.6266, 0.2755], ["O", 0.9213, 0.9149, 0.4876], ["Ti", 0.7805, 0.3498, 0.9571], ["Ti", 0.6776, 0.3984, 0.1805], ["O", 0.6541, 0.9273, 0.9326], ["O", 0.7709, 0.5137, 0.2407], ["O", 0.2717, 0.5369, 0.7057], ["O", 0.4867, 0.9451, 0.5128], ["O", 0.7449, 0.844, 0.6239], ["O", 0.4144, 0.2611, 0.0254], ["O", 0.2958, 0.105, 0.4834], ["O", 0.011, 0.4486, 0.6783], ["O", 0.5557, 0.7751, 0.3137], ["O", 0.042, 0.4126, 0.1967], ["O", 0.3984, 0.7145, 0.7438], ["O", 0.033, 0.1043, 0.4489], ["O", 0.1718, 0.3434, 0.7857], ["Ti", 0.8486, 0.6081, 0.3337], ["Ti", 0.31, 0.0253, 0.7796], ["O", 0.7525, 0.7912, 0.1016], ["O", 0.576, 0.3154, 0.5353], ["O", 0.3171, 0.9199, 0.6501], ["O", 0.5305, 0.4229, 0.2181], ["Ti", 0.4189, 0.0316, 0.2123], ["O", 0.7901, 0.2454, 0.6273], ["Ti", 0.1113, 0.1978, 0.8026], ["Ti", 0.9693, 0.5599, 0.5591], ["Ti", 0.564, 0.0389, 0.6267], ["La", 0.0208, 0.9162, 0.8798], ["O", 0.1982, 0.3395, 0.0209], ["O", 0.2277, 0.9233, 0.869], ["O", 0.0024, 0.7199, 0.5127], ["O", 0.5448, 0.5423, 0.4347], ["La", 0.0052, 0.3139, 0.3594], ["O", 0.3205, 0.0048, 0.0903], ["O", 0.566, 0.0006, 0.1425], ["Ti", 0.6938, 0.8535, 0.7867], ["Ti", 0.2702, 0.2572, 0.4528], ["O", 0.8384, 0.1048, 0.9195]]}, "structure_after_r2scan": {"lattice_angstrom": [[11.793, 0.055, 0.162], [0.055, 11.749, 0.013], [0.162, 0.013, 11.09]], "sites_fractional": [["La", 0.665, 0.5959, 0.6261], ["O", 0.215, 0.822, 0.0749], ["O", 0.4452, 0.8202, 0.0675], ["O", 0.6673, 0.073, 0.7512], ["O", 0.8495, 0.8258, 0.8247], ["O", 0.4447, 0.127, 0.6652], ["Ti", 0.9005, 0.7947, 0.6383], ["La", 0.842, 0.631, 0.9273], ["O", 0.0392, 0.855, 0.6839], ["Ti", 0.1175, 0.6856, 0.0111], ["O", 0.6668, 0.6974, 0.8259], ["O", 0.7293, 0.2986, 0.8], ["Ti", 0.3431, 0.3056, 0.9247], ["Ti", 0.8821, 0.8581, 0.1557], ["O", 0.4822, 0.2684, 0.8363], ["O", 0.2122, 0.2465, 0.2766], ["O", 0.8071, 0.962, 0.2718], ["Ti", 0.397, 0.5473, 0.7858], ["O", 0.1419, 0.7205, 0.86], ["O", 0.5532, 0.8966, 0.716], ["Ti", 0.0391, 0.8142, 0.3786], ["La", 0.3127, 0.4275, 0.1763], ["O", 0.6738, 0.3342, 0.3287], ["O", 0.5605, 0.739, 0.534], ["La", 0.5873, 0.1321, 0.9564], ["Ti", 0.2735, 0.7325, 0.2057], ["O", 0.0268, 0.5531, 0.9966], ["O", 0.1269, 0.0765, 0.6959], ["O", 0.905, 0.0259, 0.692], ["O", 0.4249, 0.0087, 0.8867], ["O", 0.1459, 0.8959, 0.4859], ["O", 0.3399, 0.3366, 0.6426], ["O", 0.9819, 0.7708, 0.038], ["O", 0.3412, 0.9027, 0.3107], ["Ti", 0.4502, 0.8105, 0.6313], ["Ti", 0.5955, 0.856, 0.0998], ["O", 0.3819, 0.3661, 0.3739], ["O", 0.9506, 0.2332, 0.7616], ["O", 0.4266, 0.1463, 0.3167], ["Ti", 0.9293, 0.0516, 0.3242], ["Ti", 0.0573, 0.4072, 0.0512], ["O", 0.6874, 0.2773, 0.0725], ["Ti", 0.7148, 0.2212, 0.4626], ["O", 0.054, 0.1221, 0.942], ["O", 0.9441, 0.5082, 0.3946], ["O", 0.3738, 0.4679, 0.9247], ["Ti", 0.1812, 0.41, 0.6279], ["La", 0.1914, 0.718, 0.642], ["O", 0.1596, 0.7326, 0.3146], ["O", 0.2656, 0.1782, 0.8411], ["La", 0.6947, 0.8688, 0.4219], ["Ti", 0.8111, 0.1363, 0.7506], ["Ti", 0.9316, 0.1396, 0.041], ["Ti", 0.3057, 0.9405, 0.4751], ["O", 0.8741, 0.4478, 0.8338], ["Ti", 0.5319, 0.4004, 0.3833], ["O", 0.9198, 0.7404, 0.2759], ["O", 0.3546, 0.7535, 0.4974], ["Ti", 0.4781, 0.3087, 0.6735], ["Ti", 0.8637, 0.3626, 0.6933], ["Ti", 0.4762, 0.6894, 0.3892], ["O", 0.7597, 0.6639, 0.4413], ["Ti", 0.034, 0.0032, 0.5765], ["O", 0.9766, 0.1478, 0.2014], ["O", 0.5133, 0.4714, 0.7067], ["O", 0.9291, 0.3116, 0.0303], ["O", 0.1823, 0.3115, 0.4967], ["O", 0.8372, 0.185, 0.3715], ["O", 0.7223, 0.4749, 0.0055], ["O", 0.8911, 0.6423, 0.6891], ["O", 0.0197, 0.927, 0.262], ["O", 0.8056, 0.4658, 0.5865], ["O", 0.9065, 0.9821, 0.0509], ["O", 0.2273, 0.6118, 0.1111], ["O", 0.6593, 0.078, 0.493], ["O", 0.1196, 0.5491, 0.5633], ["Ti", 0.3313, 0.9195, 0.0036], ["O", 0.3786, 0.6357, 0.2752], ["O", 0.9221, 0.9108, 0.4851], ["Ti", 0.7877, 0.3438, 0.9427], ["Ti", 0.6723, 0.4086, 0.166], ["O", 0.6387, 0.9133, 0.9509], ["O", 0.7739, 0.5224, 0.2167], ["O", 0.2716, 0.5328, 0.7035], ["O", 0.4812, 0.9456, 0.5077], ["O", 0.7467, 0.8293, 0.6291], ["O", 0.4028, 0.2685, 0.0585], ["O", 0.2744, 0.0855, 0.4803], ["O", 0.9997, 0.3939, 0.6009], ["O", 0.5645, 0.7786, 0.291], ["O", 0.0828, 0.424, 0.2044], ["O", 0.4114, 0.7033, 0.7487], ["O", 0.0254, 0.1045, 0.4525], ["O", 0.1395, 0.3475, 0.7701], ["Ti", 0.8455, 0.6069, 0.3228], ["Ti", 0.3169, 0.0398, 0.7777], ["O", 0.7479, 0.7899, 0.1139], ["O", 0.569, 0.3062, 0.5263], ["O", 0.3152, 0.9121, 0.6545], ["O", 0.5284, 0.4422, 0.208], ["Ti", 0.4206, 0.0212, 0.2351], ["O", 0.7962, 0.2325, 0.6019], ["Ti", 0.1017, 0.1989, 0.7978], ["Ti", 0.9597, 0.549, 0.5556], ["Ti", 0.5583, 0.0361, 0.6222], ["La", 0.0286, 0.9181, 0.8833], ["O", 0.1953, 0.3538, 0.0066], ["O", 0.2297, 0.9454, 0.8767], ["O", 0.9916, 0.7114, 0.5085], ["O", 0.5391, 0.5449, 0.4369], ["La", 0.0247, 0.3084, 0.3695], ["O", 0.3295, 0.0361, 0.1062], ["O", 0.5683, 0.9967, 0.1646], ["Ti", 0.6927, 0.8437, 0.8016], ["Ti", 0.2963, 0.2289, 0.3987], ["O", 0.8088, 0.1444, 0.9287]]}, "run_times": ["r²SCAN and HSE06 on the channel in our DFT code, 2 runs (3 to 12 atoms): 8 to 30 s each on 16 vCPUs (AMD EPYC, Intel Xeon).", "melt and quench of the film with PET-MAD, 16 runs (128 atoms): 2,041 to 2,748 s each on 4 vCPUs (AMD EPYC).", "relaxation of the sheet on the film with PET-MAD and D3, 16 runs (164 atoms): 357 to 690 s each on 4 vCPUs (AMD EPYC).", "r²SCAN+rVV10 relaxation of the stack in our DFT code, 15 runs (164 atoms): 71 to 168 s each on 16 vCPUs (AMD EPYC, Intel Xeon).", "melt, quench and vibrations of the glass with PET-MAD, on its energy's gradient, 6 runs (116 atoms): 4,289 to 5,906 s each on 4 vCPUs (AMD EPYC).", "r²SCAN relaxation of the glass in our DFT code, 6 runs (116 atoms): 348 to 1,208 s each on 16 vCPUs (AMD EPYC, Intel Xeon).", "levels of the glass in our DFT code, once with HSE06 and twice with dielectric-dependent PBE0, 6 runs (116 atoms): 371 to 544 s each on 16 vCPUs (AMD EPYC).", "r²SCAN+rVV10 relaxation of the stack in our DFT code, with no result as it stopped with an error, 2 runs: 251 to 254 s each on 16 vCPUs (AMD EPYC)."]}